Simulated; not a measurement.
{"property": "adsorption energy", "adsorbate": "MeCHO", "adsorbate_name": "acetaldehyde", "adsorbate_formula": "C2H4O", "surface": "bare monoclinic WO₃(001)", "series": ["Adsorption of aldehydes and ketones on bare monoclinic WO₃(001), changing the groups on the carbonyl", "Adsorption of MeCHO on bare oxides, changing the oxide"], "definition": "The energy of the slab with one adsorbate, less those of the relaxed clean slab and the free adsorbate, so that a negative one means binding. It has no zero-point, thermal or spin–orbit term.", "method": "Plane-wave PAW DFT, with a dipole correction and Gaussian smearing of 0.01 eV, extrapolated to none. r²SCAN+rVV10 relaxed the slabs at a cutoff of 570 eV with a shifted 2×2 mesh. rev-vdW-DF2, RPBE-D3, HSE06-D3 and ωB97M-V are self-consistent single points on those structures, at 510 eV (570 for ωB97M-V). D3 is the dftd3 library's, with zero damping for RPBE and Becke–Johnson damping for HSE06. The free adsorbate is in a box, at Γ. The DFT code's cutoffs are the middle of a smooth edge, and its single points have its search for lower electronic states. The slab's runs have no spin, and that with the adsorbate was tested for a magnetic state.", "slab": "The slab was cut from the bulk crystal, with 4 layers of octahedra, of which the lowest 2 are held. Half of the outer W keep their upright O. Its back is bare and relaxed. Its cell has 96 O and 32 W, and one adsorbate on one side, which is 0.92 per nm².", "search": "The learned potential PET-MAD with D3 proposed poses from 80 starts and 48 further moves. DFT took a few steps in 9 trials, and went on to relax 4. The search was for the whole molecule, and didn't look for its reactions, whose products may lie much lower. Starts were put in contact, so a barrier may lie between the gas and a structure here.", "known_errors": "Against 25 measured energies of small molecules on bare MgO, TiO₂ and ZnO, r²SCAN+rVV10 passed our check. It missed them by 0.12 eV on average (20% of their mean), always binding too strongly, and changes between like cases by 0.08 eV (23%). The other methods' errors in the energies were 9% in rev-vdW-DF2, 17% in RPBE-D3, 24% in HSE06-D3 and 19% in ωB97M-V. In 76 adsorptions of molecules on silicon and, less often, its oxide and nitride, mostly weak ones, the mean differences from our values corrected to CCSD(T) were 8% (0.05 eV) for r²SCAN+rVV10, 10% for rev-vdW-DF2, 12% for ωB97M-V, 15% for RPBE-D3 and 17% for HSE06-D3. In 70 random cases, two searches that were at least as thorough as this one differed by over 0.05 eV in five (by up to 1.2 eV, or about 50%), and in a sixth only one of them found a minimum with the molecule whole. So a lower structure is missed in a few per cent or more. In 25 cases, 1.3 to 2 times the area moved the energy by 0.02 eV on average (1%), and 0.19 at most. In 27 cases on nine crystalline faces, a slab half as thick again moved it by 0.01 eV on average (1%) and 0.08 at most, but on rutile TiO₂(110) the thickness moved it by up to 0.3 eV (12%).", "notes": ["The crystal's relaxed lattice is up to 2.5% from the measured one (Acta Cryst. B 25, 1420), and the slab's W planes lie 3 to 4% further apart than in that relaxed crystal."], "adsorption_energy_eV": {"r²SCAN+rVV10": -1.31, "rev-vdW-DF2": -1.1, "RPBE-D3": -0.79, "HSE06-D3": -1.07, "ωB97M-V": -1.27}, "agreement": "The 5 functionals agree on the sign. They span 0.52 eV, or 40% of r²SCAN+rVV10's value.", "log10_of_the_desorption_rate_per_s": {"about": "Only an estimate, which takes the binding energy for the barrier. Its prefactor of 1e16 per second is assumed, and could be off by two or three powers of ten. Each 0.1 eV of error in the energy is about another, and r²SCAN+rVV10 mostly binds too strongly, so the true rate is probably higher, and may lie outside the range. A reaction may come first.", "150 °C": {"r²SCAN+rVV10": 0, "range_over_the_functionals": [0, 7]}, "300 °C": {"r²SCAN+rVV10": 4, "range_over_the_functionals": [4, 9]}}, "in_r²SCAN+rVV10": {"geometry": {"about": "A bond here is a distance within 0.4 Å of the sum of two covalent radii, or 0.3 Å with H.", "binding": "Its O is bonded to 1 W of the surface.", "bonds_to_the_surface": {"adsorbate O (which had bonds to 1 C) to surface W (which had bonds to 5 O)": {"ang": [2.26], "bond_index_ICOBI": [0.26]}}, "height_of_its_lowest_O_over_the_outermost_O_ang": -0.13, "its_most_changed_bonds_free_and_adsorbed_ang": {"C–O": [[1.203, 1.226]], "C–C": [[1.495, 1.473]], "C–H": [[1.114, 1.099], [1.093, 1.094], [1.087, 1.087], [1.093, 1.093]]}, "largest_move_in_the_slab_but_for_H_ang": {"O": 0.15}, "shortest_distance_to_its_periodic_images_ang": 8.63}, "parts_of_the_energy_eV": {"straining_the_slab": 0.23, "straining_the_adsorbate": 0.05, "joining_the_two_in_those_shapes": -1.59}, "rVV10's_term_within_the_whole_eV": -0.27, "bader_charges_e": {"net_on_the_adsorbate's_atoms": 0.08, "at_its_closest_bonds_before_and_after": {"adsorbate O (which had bonds to 1 C)": [-1.17, -1.21], "surface W (which had bonds to 5 O)": [3.13, 3.17]}}, "dipole_of_the_free_adsorbate_debye": 2.85, "shift_of_the_vacuum_level_on_adsorption_eV": -1.1, "structure": {"about": "In Å, from the slab's nearest atom, with z along the outward normal.", "cell_ang": [[10.416, 0.0, 0.0], [-0.042, 10.416, 0.0], [0.0, 0.0, 37.0]], "adsorbate": ["C -0.69 0.76 4.45", "C -0.86 0.28 3.07", "O 0.01 0.44 2.22", "H 0.24 1.29 4.57", "H -0.74 -0.11 5.12", "H -1.55 1.39 4.70", "H -1.78 -0.26 2.81"], "nearest_atoms_of_the_slab": ["W 0.00 0.00 0.00", "O -1.54 -1.04 0.54", "O -2.95 -2.50 2.35", "O -2.61 2.23 2.31", "O 1.40 1.21 0.07", "O -1.23 1.51 0.08", "O 1.08 -1.42 0.52", "O 2.18 2.62 2.35", "W -2.72 -2.48 0.67", "W 2.47 2.72 0.69", "W -2.60 2.62 0.65", "O -3.89 1.21 0.11", "O -4.19 -1.37 0.19"]}}, "orbital_levels_from_the_vacuum_eV": {"about": "A thin slab's edges differ from a thick crystal's, and may be those of either face. An empty level within 1.2 eV of the vacuum is left out.", "r²SCAN+rVV10": {"clean_slab_over_the_whole_zone": {"highest_filled": -8.24, "lowest_empty": -6.9}, "free_adsorbate": {"highest_filled": -6.19, "lowest_empty": -1.66}, "clean_slab_on_the_mesh": {"highest_filled": -8.37, "lowest_empty": -6.31}, "with_the_adsorbate_on_the_mesh": {"highest_filled": -7.27, "lowest_empty": -5.21, "shares_of_those_on_the_adsorbate": [0.0, 0.0]}}, "HSE06": {"clean_slab_over_the_whole_zone": {"highest_filled": -8.99, "lowest_empty": -6.78}, "free_adsorbate": {"highest_filled": -7.13}, "clean_slab_on_the_mesh": {"highest_filled": -9.12, "lowest_empty": -6.17}, "with_the_adsorbate_on_the_mesh": {"highest_filled": -8.03, "lowest_empty": -5.07, "shares_of_those_on_the_adsorbate": [0.0, 0.0]}}}, "runs_below": "They are those on the slab with its adsorbate, and any that ran out of memory. The references' had like inputs, and are left out with their warnings. The first steps were stopped after six on purpose, which the DFT code can call a failure.", "run_times": ["search for poses with the learned potential PET-MAD-S 1.6.0 and D3 (135 atoms): 1,731 s on 16 vCPUs (AMD EPYC).", "r²SCAN+rVV10 first steps from several poses in the DFT code, 3 runs (135 atoms): 274 to 1,926 s each on 8 vCPUs (AMD EPYC, Intel Xeon).", "r²SCAN+rVV10 relaxation, 4 runs (135 atoms): 249 to 616 s each on 8 vCPUs (AMD EPYC, Intel Xeon).", "r²SCAN+rVV10 single point, 2 runs (135 atoms): 593 to 855 s each on 16 vCPUs (AMD EPYC).", "rev-vdW-DF2 and RPBE single points (135 atoms): 422 s on 8 vCPUs (Intel Xeon).", "HSE06 single point (135 atoms): 1,177 s on 16 vCPUs (AMD EPYC).", "run in the DFT code that needed more memory: 5,080 s on 16 vCPUs (Intel Xeon).", "ωB97M-V single point (135 atoms): 1,957 s on 32 vCPUs (AMD EPYC)."]}